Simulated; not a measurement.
{"formula": "BaCa5Te6", "space_group": "C2/m", "property": "point defect", "of": {"defect": "Ca vacancy", "site": ["Ca", "4g", 0, 0.3323, 0]}, "method": {"name": "HSE06 supercell at one k-point, with the atoms held where r²SCAN+rVV10 left them after a search in PBEsol, and corrected for its size", "program": "VASP 6.6.1, with our DFT code for the band gap and the permittivities, and pydefect 0.10.1 for the correction", "known_error": "This sort of defect wasn't checked systematically, but donors' levels deeper than 0.1 eV were 0.3 eV from measured ones on average, and anion vacancies' 0.5 eV; it binds localised holes less deeply than our study in r²SCAN, by up to 2 eV in the widest gaps."}, "notes": ["Charges from +4 to −2 were calculated, in a supercell of 48 atoms whose images lie 12.1 Å apart. There, at one mean-value k-point, away from Γ, VASP relaxed 40 defect structures with PBEsol, and then, with r²SCAN+rVV10, the best at each charge that the defect held. A relaxation stops, often at its first step in the second functional, once it is predicted to gain under 4 meV more in the first or 8 meV in the second, and that gain is counted. One that runs out of steps may have up to 50 meV left. The size correction (after Kumagai and Oba) uses a static permittivity of 11.7 to 12.0 by axis. Of three sites it is on the one that is lowest at a charge of −2, by 0.13 and 0.13 eV in PBEsol. Its other charges were started only there, and on another site its levels may differ.", "At a charge of 0 or above, the vacancy's holes can bond the anions around it in many ways. So further starting structures brought those anions together, or moved one towards the empty site. The most promising new structures, if any, were also relaxed in r²SCAN+rVV10, and count where it finds them clearly lower. A still lower one isn't ruled out.", "The remaining notes are on the crystal's structure and ground state.", "The gap in r²SCAN+rVV10 is typically 20 to 30% too narrow, by our tests.", "With spin–orbit coupling a gap in r²SCAN+rVV10 is usually too narrow, so it needn't be nearer the real one than the gap without."], "caution": "Some of these results are doubtful; see the notes after them.", "values": {"host_band_gap_eV": 2.26, "stable_charges": null, "transition_levels": [{"charges": "+2/-2", "above_valence_band_eV": null, "below_conduction_band_eV": null}]}, "structure": {"cell": {"a": 7.926, "b": 13.724, "c": 7.918, "beta": 109.57}, "sites": [["Ba", "2a", 0, 0, 0], ["Ca", "2d", 0, 0.5, 0.5], ["Ca", "4g", 0, 0.3323, 0], ["Ca", "4h", 0, 0.1632, 0.5], ["Te", "4i", 0.2622, 0, 0.7416], ["Te", "8j", 0.2391, 0.3257, 0.7414]], "relaxed_in": "r²SCAN+rVV10", "starting_structure": "a calculated one from the Alexandria database"}, "ground_state": {"method": "r²SCAN+rVV10", "program": "our DFT code", "energy_above_hull_meV_per_atom": 25, "magnetic_order": "none"}, "notes_on_the_results": {"notes": ["VASP then ran HSE06 on four of the defect's structures and on the perfect cell, with the atoms held. Those are the states that were stable in r²SCAN or might become so, and the hybrid hasn't tested any other charge. The valence-band top is the perfect cell's highest level, moved by r²SCAN's step from its k-point to the true top, and the gap of 2.3 eV is HSE06's by our DFT code. These values leave out spin–orbit coupling, which narrows the ground state's gap by 0.26 eV.", "As the Fermi level rises through the gap, the defect's charge seems to go from +2 to −2. (+2/−2) isn't settled: at a charge of 0, a further hole may well be held like the one before it, but this method can't show by how much. The charge of +2 may not be stable at all, since the state at a charge of −1 may lie lower.", "Counting from the valence-band top, the study from r²SCAN+rVV10's energies, in the same gap, has (+2/−1) unsettled at 0.31 eV; (−1/−2) at 0.50 eV. That study's energy at a charge of −1 isn't plain r²SCAN's, whose self-interaction tends to spread a carrier. The trapped hole's energy is taken from its orbital, as calculated in the same structure without that carrier. Not all of that study's levels are settled.", "At a charge of −2, its 6 nearest Te (at first 3.22 Å away) move about 0.1 Å outwards. At a charge of +2, one Te atom nearby moves 2.7 Å, into the empty site, and then has 4 Te at 2.99 to 3.25 Å.", "With self-interaction taken out, the study in r²SCAN traps a hole 0.50 eV from the valence-band top, at a charge of −1. Methods can differ by half an eV or more on such a carrier, even on one structure.", "These further numbers aren't settled. A state at a charge of −1 isn't counted, since a carrier is bound less than in r²SCAN with its self-interaction taken out. If it is counted, then by HSE06's own states, at +2, +1, −1 and −2, the metastable (−1/−2) lies 0.22 eV above the valence-band top, and (+2/−2) lies 0.43 eV above the valence-band top. The energy of so spread a hole depends on the cell. At its one k-point, the perfect crystal's highest filled level lies 0.26 eV below the valence-band top, and the hole gains up to 0.08 eV by exchange with itself.", "At a charge of +2 it has in effect become Te on Ca's site beside a vacancy of Te. No barrier to that change was calculated, so a plain vacancy may persist, with other levels. Only the nearest neighbours are listed, so longer bonds may be left out."]}, "run_times": {"this_property": ["Our DFT code, r²SCAN single point, 2 runs (12 atoms): 14 s (3×3×3 k-mesh) and 36 s (96 k-points) on 4 vCPUs (AMD EPYC).", "Our DFT code, r²SCAN single point with band energies, 2 runs (12 atoms, 3×3×3 k-mesh): 14 s (bands at 52 k-points) and 16 s (bands at 80 k-points) on 16 vCPUs (AMD EPYC).", "Our DFT code, r²SCAN single point with band energies (12 atoms, 3×3×3 k-mesh, bands at 26 k-points): 26 s on 4 vCPUs (AMD EPYC).", "Our DFT code, HSE06 single point with band energies, 2 runs (12 atoms, 3×3×3 k-mesh): 2.3 min (bands at 1 k-point) and 3.0 min (bands at 3 k-points) on 16 vCPUs (Intel Xeon).", "Our DFT code, r²SCAN single point with band energies (12 atoms, 60 k-points, bands at 4 k-points): 8 s on 4 vCPUs (AMD EPYC).", "Our DFT code, r²SCAN DFPT Γ-point phonons, permittivity and Born charges with their ground state (12 atoms, 36 k-points, further k-points of its own for the field's response): 2.3 min on 16 vCPUs (Intel Xeon).", "pydefect, finite-size charge corrections, 40 runs: 1 to 3 s each on 4 vCPUs, summing to 81 s.", "Its runs, timed or not, include those on the perfect crystal, and the semilocal search for the defect's structures."]}}